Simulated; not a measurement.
{"formula": "B2SeS2", "space_group": "I4_1md", "property": "refractive index and optical absorption", "method": {"name": "r²SCAN by independent particles, moved to HSE06's gap, without excitons, local fields, phonons or spin–orbit coupling", "program": "dft", "known_error": "In our tests on 54 crystals with direct gaps over 1.2 eV, it missed the refractive index measured below the gap by 3% on average, while Abbe numbers were about a quarter too high, and absorption near the edge was often only half the measured."}, "notes": ["The onsets share the error of HSE06's gap. In our tests on 150 semiconductors to which it gave 1 to 4 eV, HSE06 missed the measured gap by 0.3 eV on average, and was up to about 1 eV too narrow in ionic ones.", "The remaining notes are on the crystal's structure and ground state.", "The gap in r²SCAN is typically 20 to 30% too narrow, by our tests."], "structure": {"cell": {"a": 6.008, "c": 8.811}, "sites": [["B", "8b", 0, 0.2235, 0], ["Se", "4a", 0, 0, 0.6168], ["S", "8b", 0, 0.2641, 0.2163]], "relaxed_in": "r²SCAN", "starting_structure": "a calculated one from the Alexandria database"}, "values": {"refractive_index_at_long_wavelengths": 2.49, "electronic_permittivity": 6.19, "refractive_index_at_589_nm": 2.59, "refractive_index_at_589_nm_by_polarisation": {"across c": 2.61, "along c": 2.54}, "birefringence_at_long_wavelengths": 0.056, "birefringence_at_589_nm": 0.072, "abbe_number": 20, "onset_of_direct_absorption_at_1_per_μm_eV": 3.7, "onset_above_band_gap_eV": 0.7, "onset_of_direct_absorption_at_10_per_μm_eV": 4.23, "direct_absorption_at_589_nm_per_μm": 0, "efficiency_of_an_ideal_solar_cell_0.5_μm_thick_by_direct_absorption_percent": 1.2}, "ground_state": {"method": "r²SCAN", "program": "dft", "energy_above_hull_meV_per_atom": 59, "magnetic_order": "none"}, "notes_on_the_results": {"notes": ["Every transition is moved up by 0.61 eV, which makes the least direct gap 3.00 eV, as in HSE06. That is also its band gap.", "The transition across r²SCAN's least direct gap, at Γ, is weak: its Kane energy 2|p|²/m is 0.22 eV, as a mean over polarisations (0.33 across c and 0.00 along c). That is summed over the 2 transitions within about 0.03 eV of the lowest. The first transition at that point whose mean Kane energy is 1 eV or more lies 2.34 eV higher.", "Direct absorption that is under 1 per μm, but can still matter in a thick piece, begins at the least direct gap of 3.00 eV.", "Some polarisation reaches 1 per μm at 3.69 eV, and at 3.95 eV all of them do, a spread of 0.26 eV. By axis, it is first reached at 3.69 eV across c and 3.95 eV along c.", "Up to 10 eV, the mean ε₂, smoothed, has a peak of 13 at 7.1 eV.", "Sunlight (AM1.5G) offers 1.8 mA/cm² above the band gap of 3.00 eV, of which a film 500 nm thick on a mirror, with no reflection at its front, absorbs 0.5. With only the radiative loss of a perfect absorber with that gap, a film's efficiency would be 1.2%."]}, "run_times": {"this_property": ["HSE06 single point with band energies (10 atoms, 75 k-points, bands at 2 k-points): 22 s on 16 vCPUs (AMD EPYC).", "r²SCAN single point with independent-particle optics, 2 runs (10 atoms, 5×5×5 k-mesh): 8 s (1 k-point for the optics, 16 empty bands) and 90 s (34 empty bands) on 4 vCPUs (AMD EPYC).", "Together these used 12 vCPU-minutes."]}}